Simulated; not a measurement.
{"formula": "YIr2", "space_group": "Fd-3m", "property": "optical response and colour of a metal", "method": {"name": "r²SCAN", "program": "dft", "known_error": "In our tests on 21 metals, its reflectance near 633 nm missed the measured one by 4 percentage points in the median, but by 19 to 28 in copper, TiN and AuAl₂, and in an earlier test by 38 in VN."}, "notes": ["The spectrum is that of independent particles, without local fields or spin–orbit coupling. The free electrons' damping isn't calculated, but taken as 0.1 eV. The transitions between bands are smeared by 0.1 eV, and their lifetimes, which would smooth peaks and dips, are left out.", "A reflectance is a flat surface's at normal incidence, and the colour is that of its mirror reflection in daylight. They and ε are means over polarisations. The film is free-standing and has that mean ε, and the sunlight is AM1.5G. The sphere is far smaller than the wavelength, and a value for a range is a mean over photon energy. The dip is the lowest clear local minimum from 390 to 750 nm, and its place is only rough.", "The lowest plasmon is taken as the first energy at which ε₁ rises through zero with an ε₂ under 2, or under 5 if that zero is sharp. The strongest peak of energy loss can lie far higher. Over 8 eV ε₁ often grazes zero, so the plasmon can be many eV wide, and another zero could have counted. Its energy hasn't been tested against measurement."], "caution": "The crystal's structure or ground state is in some doubt; see the notes after the results.", "values": {"unscreened_plasma_energy_of_free_electrons_eV": 2.64, "lowest_plasmon_eV": 12.67, "interband_onset_eV": null, "reflectance_percent": {"450 nm": 67, "550 nm": 64, "633 nm": 67, "650 nm": 67}, "permittivity_at_633_nm": {"ε1": -6.8, "ε2": 39}, "dip_in_reflectance": {"wavelength_nm": 740, "reflectance_percent": 62}, "interband_ε2": {"0.5 eV": 80, "0.75 eV": 75, "1 eV": 63, "1.25 eV": 50, "1.5 eV": 42, "2 eV": 38, "3 eV": 16, "5 eV": 5.9}, "plasmonic_quality_−ε1/ε2_at_633_nm": 0.17, "colour_CIELAB": {"L*": 85, "a*": 2, "b*": 0, "C*": 2}, "sunlight_absorbed_by_an_opaque_piece_percent": 34, "daylight_through_a_10_nm_film_percent": 13, "absorption_of_a_small_sphere_in_water_um2_per_um3": {"400 to 700 nm": 10, "700 to 1350 nm": 3.1}, "mean_interband_ε2_from_800_to_2500_nm": 61}, "structure": {"origin_choice": 2, "cell": {"a": 7.539}, "sites": [["Y", "8a", 0.125, 0.125, 0.125], ["Ir", "16d", 0.5, 0.5, 0.5]], "relaxed_in": "r²SCAN", "starting_structure": "a measured one from the Crystallography Open Database"}, "ground_state": {"method": "r²SCAN", "program": "dft", "energy_above_hull_meV_per_atom": 0, "magnetic_order": "none"}, "notes_on_the_results": {"notes": ["The mean ε₁ first rises through zero at 0.30 eV, but with an ε₂ of 128 that is too damped to count as a plasmon. The lowest zero that is sharp, or has little loss, is the plasmon at 12.67 eV.", "Up to 8 eV, the mean ε₂ of the transitions between bands has a local peak of 8.0 at 6.3 eV. It is already over 1 at 0.3 eV, the lowest energy that is looked at, so no onset is given. A clear window, in which it stays under 1 just above the plasmon, is looked for only where the plasmon lies under 5 eV.", "Between 0.5 and 5 eV, a small sphere of it in water absorbs with its most prominent peak at 4.94 eV, where its cross-section for each volume is 83 μm² per μm³ and ε is −2.0 + 6.0i. The sphere's plasmon needs ε₁ near −3.5 and a small ε₂.", "The remaining notes are on the crystal's structure and ground state.", "Spin–orbit coupling takes the ground state's density of states at the Fermi level from 0.52 to 0.73 per eV per atom. So large a change may come from a sharp peak, and is then unreliable."]}, "run_times": {"this_property": ["r²SCAN single point with independent-particle optics (6 atoms, 8×8×8 k-mesh, 62 empty bands): 2.0 min on 4 vCPUs (AMD EPYC)."]}}